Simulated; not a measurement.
{"formula": "Cs2TlFeF6", "space_group": "Fm-3m", "property": "band gap", "method": {"name": "HSE06, without phonons or spin–orbit coupling, but for the values that name the coupling", "program": "dft", "known_error": "In our tests on 44 magnetic insulators of 3d metals, HSE06 missed the measured gap, mostly an edge of absorption, by 0.7 eV on average, and was usually too wide."}, "notes": ["Whether the gap is direct is judged in the zone of the magnetic cell, which is twice as large as the crystal's primitive cell and folds its bands.", "Excitations within a partly filled d shell can absorb light far below this gap.", "That is with the moments along c, and is only an estimate, since a magnet's band edges may be other states in the two methods.", "The remaining notes are on the crystal's structure and ground state.", "r²SCAN+U can choose the wrong magnetic order, or give one to a crystal that really has none."], "structure": {"cell": {"a": 9.226}, "sites": [["Cs", "8c", 0.25, 0.25, 0.25], ["Tl", "4a", 0, 0, 0], ["Fe", "4b", 0.5, 0.5, 0.5], ["F", "24e", 0.2889, 0, 0]], "relaxed_in": "r²SCAN+U (U = 2.5 eV on Fe)", "starting_structure": "a calculated one from the Materials Project"}, "values": {"band_gap_eV": 3.94, "gap_type": "direct", "least_direct_gap_eV": 3.94, "band_gap_with_spin_orbit_eV": 3.91, "sizes_of_the_largest_moments_within_atomic_spheres_μB": {"Fe": 4.12}}, "ground_state": {"method": "r²SCAN+U", "program": "dft", "energy_above_hull_meV_per_atom": 0, "band_gap_eV": 2.99, "band_gap_with_spin_orbit_eV": 2.96, "magnetic_order": "antiferromagnetic"}, "notes_on_the_results": {"notes": ["The gap with spin–orbit coupling is HSE06's, less the 0.03 eV that the coupling takes from the gap in r²SCAN+U on this structure."]}, "run_times": {"this_property": ["HSE06 single point with band energies (20 atoms, 25 k-points, bands at 3 k-points, spin-polarised): 47 s on 16 vCPUs (AMD EPYC)."]}}